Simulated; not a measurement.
{"formula": "Ba3Fe3O8", "space_group": "Amm2", "property": "band gap", "method": {"name": "HSE06, without phonons or spin–orbit coupling", "program": "dft", "known_error": "In our tests on 44 magnetic insulators of 3d metals, HSE06 missed the measured gap, mostly an edge of absorption, by 0.7 eV on average, and was usually too wide."}, "notes": ["The least direct gap is taken within one spin.", "HSE06's band edges were sought on its k-mesh, at points where the ground state's bands lie at or near their edges, and where its own levels pointed to a narrower gap. So a place that symmetry doesn't fix is usually taken from those bands, and is only rough.", "HSE06 can hold up moments and open a false gap in a compound that is really a metal, as many with one d electron or a mixed valence are.", "Coordinates of k are in the reciprocal axes of the conventional cell.", "The remaining notes are on the crystal's structure and ground state.", "r²SCAN+U can choose the wrong magnetic order, or give one to a crystal that really has none."], "caution": "The crystal's structure or ground state is in some doubt; see the notes after the results.", "values": {"band_gap_eV": 0.17, "gap_type": "indirect", "valence_top_at": "zone-boundary point k = (0.5, 0, 0)", "conduction_bottom_at": "near k = (0, 0.63, 0)", "least_direct_gap_eV": 0.4, "least_direct_gap_at": "near k = (0, 0.17, 0)", "sizes_of_the_largest_moments_within_atomic_spheres_μB": {"Fe": 3.91, "O": 0.23}}, "structure": {"cell": {"a": 13.991, "b": 5.706, "c": 10.031}, "sites": [["Ba", "2a", 0, 0, 0], ["Ba", "2b", 0.5, 0, 0.0032], ["Ba", "4c", 0.1472, 0, 0.6677], ["Ba", "4c", 0.3368, 0, 0.3268], ["Fe", "4c", 0.0943, 0, 0.3372], ["Fe", "4c", 0.2384, 0, 0.0166], ["Fe", "4c", 0.4105, 0, 0.6374], ["O", "2a", 0, 0, 0.4897], ["O", "2b", 0.5, 0, 0.4897], ["O", "4c", 0.1652, 0, 0.1695], ["O", "4d", 0, 0.231, 0.265], ["O", "4e", 0.5, 0.2137, 0.7336], ["O", "8f", 0.1801, 0.2422, 0.9105], ["O", "8f", 0.3344, 0.248, 0.0835]], "relaxed_in": "r²SCAN+U (U = 2.5 eV on Fe)", "starting_structure": "a calculated one from the Materials Project"}, "ground_state": {"method": "r²SCAN+U", "program": "dft", "energy_above_hull_meV_per_atom": 62, "band_gap_eV": 0.0, "magnetic_order": "ferrimagnetic"}, "notes_on_the_results": {"notes": ["Both edges belong to the majority spin.", "The remaining notes are on the crystal's structure and ground state.", "Another structure of this formula, one from the Materials Project in space group Pmma, lies 27 meV per atom below the crystal.", "In its magnetic order, a distortion strains the crystal by up to 0.2% and shifts atoms by up to 0.09 Å, which is averaged out in the structure that is given.", "The crystal comes out as a metal with its U, which suits insulators: a U favours moments, and an order of charges or orbitals that would open a gap can be missed."]}, "run_times": {"this_property": ["HSE06 single point with band energies, 3 runs (28 atoms, 50 k-points, spin-polarised): from 2.0 min (bands at 6 k-points) to 2.8 min (bands at 7 k-points) on 32 vCPUs (AMD EPYC), summing to 6.8 min.", "PBEsol+U single point, 2 runs (28 atoms, 9 k-points, spin-polarised): 17 to 20 s each on 4 vCPUs (AMD EPYC).", "PBEsol+U search for the lowest filling of the orbitals (28 atoms, 9 k-points, spin-polarised, light settings): 31 s on 4 vCPUs (AMD EPYC).", "Together these used 3.7 vCPU-hours."]}}